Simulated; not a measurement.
{"reaction": "[Ga(H₂O)₆]³⁺ + CH₄N₂O ⇌ [Ga(CH₄N₂O)(H₂O)₅]³⁺ + H₂O", "what": "Binding of CH₄N₂O, to give Ga(III) with 1 × urea, at a net charge of +3", "ligand": {"name": "urea", "as_a_neutral_molecule": "CH₄N₂O", "SMILES_without_its_movable_protons,_and_with_its_donors_numbered": "[NH2:2]C([NH2:3])=[O:1]"}, "about": "An equilibrium in water at 25 °C and infinite dilution, of the sort that decides what wet etches, cleans and polishes dissolve and keep in solution. A complex here has one central atom, and is given in its lowest form found, with whatever number of bound waters that has. Ions and ligands are crossed to fill series, so many of these species would really precipitate, polymerise or react further, or form too slowly to be seen, and none of that is considered.", "series": ["Binding of CH₄N₂O, to give M(III) with 1 × urea, at a net charge of +3", "Binding of L, with a charge of 0, to give Ga(III) with 1 × L, at a net charge of +3", "Binding of CH₄N₂O, to give Ga(III) with n × urea, at a net charge of +3"], "method": {"solvent": "There are two models of the water, both inside a continuum. The fuller one gives each solute 12 explicit outer waters, beyond any that are bound to its centre. The other has no outer waters. The continuum has no hydrogen bonds, and hydrates small or highly charged ions too weakly, so without outer waters a reaction that neutralises charge is often too favourable by many powers of ten.", "structures": "The learned potential OrbMol-v2, with a cheap continuum and corrections from DFT, searched the number of bound waters, the donors, the protons' places, the shape and the conformation. The lowest forms were then relaxed in B3LYP-D4 by PySCF, in C-PCM water with SMD's radii, with def2-SVP on H to F, def2-TZVP on heavier atoms (less the main groups' f functions), and diffuse functions on N, chalcogens and halogens. They were ranked by their free energy in ωB97M-V, the main method, less 8 kJ/mol for each bound water, which is our estimate of its gain from outer waters. The lowest was given outer waters, as were any close second and any likely form with one or two more bound waters, which may last only among outer ones. The lowest of those was then taken, by that method and the potential's vibrations, or by DFT's own where those were in doubt. It's used in every method. The model with no outer waters uses the form from which that cluster was begun, which needn't be its own lowest. Except under its clusters, a species is described below as it is with no outer waters.", "outer_waters": "The learned potential searched about 250 arrangements of the outer waters on that form, and B3LYP-D4 relaxed the whole of the likeliest cluster in which the solute keeps its protons and ligands. Its vibrations are from one-sided differences of DFT's forces, less the potential's estimate of their anharmonic error. A solute X has the chemical potential of X(H₂O)₁₂, less that of (H₂O)₁₂ at a twelfth of the liquid's concentration. One minimum so stands for the liquid's many arrangements. Bound waters may come off as it relaxes, which leaves more than 12 outer ones, and those further ones are subtracted at water's own chemical potential. The solute's conformation isn't searched again among the waters, so it may keep an inner hydrogen bond that they would really open. A free ligand, or an ion with only water's ligands, usually has the mean of two or three independent searches. Any CCSD(T) value with outer waters is ωB97M-V's, plus what CCSD(T) changes in the reaction without them, in which each proton is for this counted as H₃O⁺ less H₂O. There is none if a species has another form among the waters.", "free_energies": "All methods share the terms for nuclear motion: a rigid rotor with B3LYP-D4's unscaled harmonic vibrations, from differences of its forces, with Grimme's free-rotor entropy for modes under about 100 cm⁻¹. Small imaginary wavenumbers, which waters' nearly free turns often give, count as real. The terms include the spin's multiplicity and the symmetry number, which for a complex and its clusters is that of its donors on the nearest ideal polyhedron, halved if it's chiral and its ligand isn't. A linear complex has the whole molecule's, if that is larger. Other forms, conformers and orbital degeneracy aren't counted. Solutes are at 1 mol/L, and water is the pure liquid.", "energies": "Final energies are single points by PySCF, in the def2-TZVPD basis with density fitting, in SMD's continuum of water at 25 °C, with SMD18's radii for Br and I and at least 2 Å for each metal. Elements past Kr have def2's scalar-relativistic core potentials, and there is no other relativity, no spin–orbit coupling and no counterpoise correction. The second continuum is C-PCM, with 1.2 times the van der Waals radii (1.32 Å for H, and at least 2.4 Å for metals) and no surface tensions. The values in a vacuum are on the same structures. There most ions with two or more negative charges don't bind their last electrons, which only the basis holds in. CCSD(T) is a composite estimate of its basis limit in a vacuum, with ωB97M-V's solvation energy added: Hartree–Fock in quadruple zeta, MP2's correlation extrapolated from triple and quadruple zeta (both by PySCF), and Psi4's DLPNO-CCSD(T) less its local MP2 in triple zeta, with its normal cut-offs, but for a tight one on pairs and looser ones on triples. The bases are jun-cc-pV(n+d)Z for H, B to F and Al to Cl, cc-pwCVnZ for the d block, and aug-cc-pwCVnZ less its highest diffuse shell for the heavier p block, with core potentials from Cu on. The d block's outer cores and the heavier p block's d shells are correlated, and other cores are frozen. On 14 small reactions of ours, the local approximation was 0.014 eV (0.6% of their mean size) from canonical CCSD(T) on average, and at most 0.04 eV (3%), and bound every complex a little too weakly.", "water": "With outer waters, a water molecule's chemical potential is the step from (H₂O)₁₂ to (H₂O)₁₃, by the means of about 16 searches of each. Without them, it's that of one molecule in the continuum, at 55.34 mol/L.", "properties": "Charges, spins and Wiberg's bond orders are of ωB97M-V's orbitals in SMD, in intrinsic atomic orbitals that are built on the free atoms' Hartree–Fock orbitals. The frontier levels are that calculation's too, where the lowest empty one is often a diffuse state, and the dipole is about the centre of mass.", "tests": "Of 464 species that were searched again with twice the starts, 13 came out over 14 kJ/mol lower with outer waters, which is 2.5 powers of ten in a constant, and 13 as much higher. The largest fall was 25 kJ/mol. Of 925 searches of outer waters on ions that had several, 1 ended over 25 kJ/mol above their middle one, or the lower of two. Such a stray is left out, but wouldn't be noticed in a complex with a ligand, which nearly always has only one. In 189 reactions with no outer waters, ωB97M-V/def2-QZVPPD was 2.9 kJ/mol from the main method on average (4.2% of their free energies' mean size). In 189 reactions with no outer waters, ωB97M-V by Psi4 was 0.9 kJ/mol from the main method on average (1.3% of their free energies' mean size).", "runs": "The runs below include those on rival forms, whose warnings needn't apply to the forms that are used."}, "results": [{"model": "with 12 outer waters", "equation": "[Ga(H₂O)₆]³⁺ + CH₄N₂O ⇌ [Ga(CH₄N₂O)(H₂O)₅]³⁺ + H₂O", "known_error": "Against 553 binding constants that were measured, or follow from measured constants, ωB97M-V's values with 12 outer waters were 2.5 powers of ten off on average (50% of their mean size), with a mean error of +1.8. The other methods' average misses were: PBE0-D3(BJ) 3.3, r²SCAN-D4 2.9, CCSD(T) 2.5 (on 131). Between like-charged cases that differ only in the ion or the ligand, the 2741 changes were off by 67% of their measured mean size, and 92% of the 1754 of a power of ten or more had the right sign. Within one oxidation state, the 2708 changes were off by 67% of their measured mean size, and 92% of the 1736 of a power of ten or more had the right sign. The check of ωB97M-V, whose marks were 2 powers of ten, 50% and 85%, was missed. For the 270 with a ligand that we class, like this one, as binding by one donor, the mean error was +0.3, with a standard deviation of 1.9. For the 7 with this ion, the mean error was +3.3, with a standard deviation of 3.2. Too few have this case's charges or this ligand to give an error for those.", "scatter": "Independent searches of one solute's outer waters scatter by about 6 kJ/mol, which here is a standard deviation of about 1.3 in the value.", "log₁₀ K of binding": {"ωB97M-V": -0.7, "PBE0-D3(BJ)": -0.1, "r²SCAN-D4": -0.4, "CCSD(T)": -0.8}, "agreement": "The 4 methods agree in sign, and span 0.7. They share the structures and the model of the water, whose errors aren't in that spread."}, {"model": "with no outer waters", "equation": "[Ga(H₂O)₆]³⁺ + CH₄N₂O ⇌ [Ga(CH₄N₂O)(H₂O)₅]³⁺ + H₂O", "known_error": "Against 553 binding constants that were measured, or follow from measured constants, ωB97M-V's values with no outer waters were 9.3 powers of ten off on average (185% of their mean size), with a mean error of +9.3. The other methods' average misses were: PBE0-D3(BJ) 10.0, r²SCAN-D4 10.1, LC-ωPBE-D3(BJ) 10.4, CCSD(T) 9.1 (on 188). Between like-charged cases that differ only in the ion or the ligand, the 2741 changes were off by 121% of their measured mean size, and 93% of the 1754 of a power of ten or more had the right sign. Within one oxidation state, the 2708 changes were off by 120% of their measured mean size, and 93% of the 1736 of a power of ten or more had the right sign. The check of ωB97M-V, whose marks were 2 powers of ten, 50% and 85%, was missed. For the 270 with a ligand that we class, like this one, as binding by one donor, the mean error was +6.9, with a standard deviation of 5.1. For the 7 with this ion, the mean error was +16.2, with a standard deviation of 8.6. Too few have this case's charges or this ligand to give an error for those.", "log₁₀ K of binding": {"ωB97M-V": 2.9, "PBE0-D3(BJ)": 3.0, "r²SCAN-D4": 2.8, "LC-ωPBE-D3(BJ)": 3.0, "CCSD(T)": 2.8}, "agreement": "The 5 methods agree in sign, and span 0.2, or 7% of ωB97M-V's value. They share the structures and the model of the water, whose errors aren't in that spread.", "in_another_continuum": {"ωB97M-V in C-PCM": 5.8}}], "free_energy's_parts_kJ_per_mol": {"ωB97M-V energy in a vacuum": -234.3, "ωB97M-V SMD solvation": 200.3, "B3LYP-D4 nuclear motion, with spin and symmetry": 17.4, "total with no outer waters": -16.6, "ωB97M-V change to the model with outer waters": 20.8, "total with 12 outer waters": 4.2}, "species": [{"species": "[Ga(H₂O)₆]³⁺", "spin": "singlet", "coordination_number": 6, "shape": "octahedral", "bonds_to_the_centre": [{"donor": "H₂O", "B3LYP-D4_lengths_Å": [1.991, 1.992, 1.993, 1.997, 1.997, 1.997], "ωB97M-V_bond_orders": [0.4, 0.4, 0.4, 0.41, 0.41, 0.41]}], "ωB97M-V_charges_e": {"Ga": 1.45, "H₂O, on average": 0.26}, "most_positive_proton": {"on": "O", "ωB97M-V_charge_e": 0.459, "B3LYP-D4_bond_length_Å": 0.974}, "ωB97M-V_levels_eV": {"highest filled": -13.334, "lowest empty": 0.024}, "ωB97M-V_dipole_D": 5.44, "ωB97M-V_SMD_solvation_energy_kJ_per_mol": -2002.0, "CCSD_T1_diagnostic": 0.0099, "B3LYP-D4_zero_point_energy_kJ_per_mol": 399.4, "symmetry_number": 24, "searched": {"relaxations by the learned potential": 264, "constitutions ranked by DFT": 7, "forms that DFT began to relax": 4}, "its_clusters_with_outer_waters": [{"hydrogen_bonds_given_to_the_outer_waters": 12, "hydrogen_bonds_taken_from_them": 1, "ωB97M-V_charge_on_them_e": 1.03, "B3LYP-D4_bonds_to_the_centre_Å": {"H₂O": [1.981, 1.985, 1.989, 1.994, 2.031, 2.034]}, "ωB97M-V_chemical_potential_less_that_with_no_outer_waters_kJ_per_mol": -91.6}, {"hydrogen_bonds_given_to_the_outer_waters": 12, "hydrogen_bonds_taken_from_them": 2, "ωB97M-V_charge_on_them_e": 1.04, "B3LYP-D4_bonds_to_the_centre_Å": {"H₂O": [1.981, 1.982, 1.991, 1.997, 2.013, 2.026]}, "ωB97M-V_chemical_potential_less_that_with_no_outer_waters_kJ_per_mol": -92.7}, {"hydrogen_bonds_given_to_the_outer_waters": 12, "hydrogen_bonds_taken_from_them": 1, "ωB97M-V_charge_on_them_e": 1.04, "B3LYP-D4_bonds_to_the_centre_Å": {"H₂O": [1.988, 1.988, 1.991, 1.993, 2.008, 2.031]}, "ωB97M-V_chemical_potential_less_that_with_no_outer_waters_kJ_per_mol": -103.5}]}, {"species": "CH₄N₂O", "spin": "singlet", "most_positive_proton": {"on": "N", "ωB97M-V_charge_e": 0.345, "B3LYP-D4_bond_length_Å": 1.014}, "ωB97M-V_most_negative_donor's_charge_e": -0.74, "ωB97M-V_levels_eV": {"highest filled": -10.119, "lowest empty": 1.067}, "ωB97M-V_dipole_D": 6.55, "ωB97M-V_SMD_solvation_energy_kJ_per_mol": -63.9, "CCSD_T1_diagnostic": 0.0142, "B3LYP-D4_zero_point_energy_kJ_per_mol": 162.2, "symmetry_number": 2, "searched": {"relaxations by the learned potential": 132, "constitutions ranked by DFT": 1, "forms that DFT began to relax": 2}, "its_clusters_with_outer_waters": [{"hydrogen_bonds_given_to_the_outer_waters": 4, "hydrogen_bonds_taken_from_them": 3, "ωB97M-V_charge_on_them_e": -0.08, "ωB97M-V_chemical_potential_less_that_with_no_outer_waters_kJ_per_mol": 9.9}, {"hydrogen_bonds_given_to_the_outer_waters": 2, "hydrogen_bonds_taken_from_them": 3, "ωB97M-V_charge_on_them_e": -0.14, "ωB97M-V_chemical_potential_less_that_with_no_outer_waters_kJ_per_mol": 6.2}, {"hydrogen_bonds_given_to_the_outer_waters": 1, "hydrogen_bonds_taken_from_them": 3, "ωB97M-V_charge_on_them_e": -0.14, "ωB97M-V_chemical_potential_less_that_with_no_outer_waters_kJ_per_mol": 19.6}]}, {"species": "[Ga(CH₄N₂O)(H₂O)₅]³⁺", "spin": "singlet", "coordination_number": 6, "shape": "octahedral", "opposite_each_other": ["H₂O and H₂O", "H₂O and H₂O", "H₂O and carbonyl O of CH₄N₂O"], "bonds_to_the_centre": [{"donor": "carbonyl O of CH₄N₂O", "B3LYP-D4_lengths_Å": [1.92], "ωB97M-V_bond_orders": [0.5]}, {"donor": "H₂O", "B3LYP-D4_lengths_Å": [2.0, 2.005, 2.007, 2.012, 2.024], "ωB97M-V_bond_orders": [0.4, 0.4, 0.39, 0.39, 0.38]}], "ωB97M-V_charges_e": {"Ga": 1.41, "CH₄N₂O": 0.32, "H₂O, on average": 0.25}, "most_positive_proton": {"on": "O", "ωB97M-V_charge_e": 0.458, "B3LYP-D4_bond_length_Å": 0.975}, "ωB97M-V_levels_eV": {"highest filled": -10.705, "lowest empty": 0.123}, "ωB97M-V_dipole_D": 6.89, "ωB97M-V_SMD_solvation_energy_kJ_per_mol": -1834.8, "CCSD_T1_diagnostic": 0.0114, "B3LYP-D4_zero_point_energy_kJ_per_mol": 504.2, "symmetry_number": 4, "searched": {"relaxations by the learned potential": 176, "constitutions ranked by DFT": 12, "forms that DFT began to relax": 6}, "B3LYP-D4_harmonic_wavenumbers_cm⁻¹": "40 53 85 101 110 118 143 147 151 170 193 199 206 209 215 224 234 278 301 335 376 379 413 414 428 460 474 485 491 527 531 549 627 642 734 743 751 760 762 773 1049 1073 1142 1508 1554 1588 1588 1592 1595 1601 1623 1633 3529 3563 3661 3689 3704 3709 3710 3714 3719 3776 3782 3783 3784 3789", "B3LYP-D4_atoms_Å": "Ga 0.000 0.000 0.000; N -0.921 1.010 -3.155; C -0.601 1.917 -2.229; N -0.547 3.213 -2.553; O -0.332 1.594 -1.017; H -1.150 1.290 -4.105; H -1.040 0.038 -2.880; H -0.773 3.540 -3.488; H -0.278 3.888 -1.843; O -1.047 -1.233 -1.217; O 1.093 1.049 1.317; O -1.633 0.393 1.095; O 0.399 -1.594 1.161; O 1.673 -0.411 -1.015; H 2.006 -1.325 -0.980; H 0.622 1.769 1.774; H -1.960 -1.437 -0.943; H -2.334 0.902 0.649; H 0.607 -1.416 2.096; H 1.917 1.433 0.968; H -0.626 -2.080 -1.453; H 1.699 -0.133 -1.948; H -2.064 -0.362 1.535; H -0.243 -2.326 1.146", "its_clusters_with_outer_waters": [{"hydrogen_bonds_given_to_the_outer_waters": 10, "hydrogen_bonds_taken_from_them": 2, "ωB97M-V_charge_on_them_e": 0.85, "B3LYP-D4_bonds_to_the_centre_Å": {"carbonyl O of CH₄N₂O": [1.974], "H₂O": [1.979, 1.991, 2.017, 2.02, 2.022]}, "ωB97M-V_chemical_potential_less_that_with_no_outer_waters_kJ_per_mol": -72.2}], "the_first_cluster's_B3LYP-D4_atoms_Å": "Ga 0.000 0.000 0.000; N -1.083 0.201 -3.231; C -0.602 1.304 -2.647; N -0.390 2.405 -3.383; O -0.335 1.349 -1.401; H -1.317 0.187 -4.219; H -1.309 -0.600 -2.643; H -0.626 2.444 -4.370; H -0.009 3.231 -2.933; O -1.256 -1.363 -0.803; O 1.306 1.297 0.726; O -1.572 0.778 0.995; O 0.376 -1.231 1.560; O 1.394 -0.814 -1.164; H 1.764 -1.723 -0.982; H 0.967 2.199 1.021; H -2.103 -1.440 -0.294; H -1.381 1.239 1.863; H 0.432 -0.766 2.443; H 1.974 0.977 1.406; H -0.882 -2.294 -0.847; H 2.155 -0.196 -1.348; H -2.258 0.092 1.185; H -0.256 -1.998 1.683; O 3.082 0.458 2.483; H 3.315 -0.467 2.243; H 3.923 0.973 2.560; O -0.300 -3.829 -0.708; H 0.686 -3.769 -0.725; H -0.551 -4.478 -1.384; O -1.275 -3.302 1.791; H -1.125 -3.937 2.508; H -0.994 -3.745 0.957; O 3.012 -2.229 1.748; H 2.064 -1.980 1.747; H 3.129 -2.840 2.515; O 0.803 0.072 3.860; H 0.869 -0.439 4.681; H 1.728 0.292 3.587; O 2.361 -3.248 -0.651; H 2.775 -3.040 0.227; H 3.063 -3.585 -1.227; O 3.452 -3.941 3.857; H 3.235 -3.563 4.724; H 2.931 -4.758 3.811; O -0.993 1.997 3.281; H -0.358 1.345 3.672; H -1.692 2.141 3.936; O 5.390 1.903 2.704; H 5.361 2.541 3.436; H 5.578 2.442 1.919; O 0.362 3.599 1.547; H 1.030 4.174 1.950; H -0.155 3.226 2.299; O -3.147 -1.420 1.106; H -2.705 -2.190 1.530; H -4.100 -1.593 1.108; O 3.162 1.148 -1.481; H 4.082 0.986 -1.221; H 2.742 1.547 -0.695"}], "run_times": ["a search by a learned potential (OrbMol-v2, with a cheap continuum), with single points by B3LYP-D4 in C-PCM water in PySCF, 3 runs (3 to 22 atoms): 18 to 231 s each on 8 vCPUs (AMD EPYC).", "relaxation of the likeliest forms by B3LYP-D4 in C-PCM water, in PySCF, 2 runs (19 to 24 atoms): 287 to 491 s each on 8 vCPUs (AMD EPYC).", "a search by a learned potential (OrbMol-v2, with a cheap continuum), with single points and forces by B3LYP-D4 in C-PCM water in PySCF, 2 runs (22 to 24 atoms): 124 to 628 s each on 8 vCPUs (AMD EPYC, Intel Xeon).", "relaxation of the likeliest forms by B3LYP-D4 in C-PCM water, in PySCF, 2 runs (3 to 8 atoms): 17 to 35 s each on 4 vCPUs (AMD EPYC).", "vibrations by B3LYP-D4 in C-PCM water, in PySCF, 2 runs (3 to 8 atoms): 5 to 46 s each on 4 vCPUs (AMD EPYC, Intel Xeon).", "def2-TZVPD single points in PySCF, in four functionals in SMD water, and in ωB97M-V also in C-PCM and a vacuum, 8 runs (3 to 24 atoms): 11 to 984 s each on 4 vCPUs (AMD EPYC, Intel Xeon).", "vibrations by B3LYP-D4 in C-PCM water, in PySCF, 2 runs (19 to 24 atoms): 291 to 747 s each on 16 vCPUs (Intel Xeon).", "a search of outer waters by a learned potential (OrbMol-v2, with a cheap continuum), 7 runs (44 to 60 atoms): 619 to 1,246 s each on 32 vCPUs (AMD EPYC, Intel Xeon).", "relaxation with outer waters by B3LYP-D4 in C-PCM water, in PySCF, 7 runs (44 to 60 atoms): 217 to 1,183 s each on 16 vCPUs (AMD EPYC, Intel Xeon).", "vibrations with outer waters by B3LYP-D4 in C-PCM water, in PySCF, 12 runs (44 to 60 atoms): 1,134 to 2,632 s each on 32 vCPUs (AMD EPYC, Intel Xeon).", "def2-TZVPD single points in PySCF, in three functionals in SMD water, 3 runs (55 atoms): 912 to 1,044 s each on 16 vCPUs (AMD EPYC).", "def2-TZVPD single points in PySCF, in three functionals in SMD water, 3 runs (44 atoms): 898 to 1,211 s each on 8 vCPUs (AMD EPYC, Intel Xeon).", "def2-TZVPD single points in PySCF, in three functionals in SMD water (60 atoms): 967 s on 32 vCPUs (AMD EPYC)."]}